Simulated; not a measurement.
{"formula": "LiAlSi4O10", "space_group": "P2/c", "property": "large polarons", "method": {"name": "r²SCAN, by Fröhlich's model and Feynman's solution of it, from the band masses, the Born charges and the vibrations at Γ", "program": "dft", "known_error": "In our tests on six simple semiconductors and halides, the electrons' coupling lay within 20% of the value that follows from measurements in five (listed by Devreese, arXiv:cond-mat/0004497) and was half of it in CuCl (whose measured phonon we took from memory), and holes, edges of d or f bands and compounds of Pb, Bi or Po weren't tested."}, "notes": ["Masses are in electron masses, at the polar phonons' energy from each band edge, and α is the Fröhlich coupling. The model leaves out short-range forces, which can trap a carrier whatever its α.", "Here k is in the reciprocal vectors of the cell that is given.", "The remaining notes are on the crystal's structure and ground state.", "The gap in r²SCAN is typically 20 to 30% too narrow, by our tests."], "caution": "Some of these results are doubtful; see the notes after them.", "structure": {"cell": {"a": 7.656, "b": 5.138, "c": 11.794, "beta": 113.05}, "sites": [["Li", "2e", 0, 0.2558, 0.25], ["Al", "2e", 0, 0.7561, 0.25], ["Si", "4g", 0.2891, 0.4836, 0.4981], ["Si", "4g", 0.2891, 0.0135, 0.1477], ["O", "2b", 0.5, 0.5, 0], ["O", "2f", 0.5, 0.9669, 0.25], ["O", "4g", 0.1333, 0.4657, 0.8616], ["O", "4g", 0.1348, 0.0219, 0.7075], ["O", "4g", 0.2522, 0.1927, 0.5368], ["O", "4g", 0.2688, 0.3077, 0.095]], "relaxed_in": "r²SCAN", "starting_structure": "a measured one from the Crystallography Open Database"}, "values": {"electron_frohlich_coupling": 1.85, "electron_polaron_binding_meV": 188, "electron_polaron_mass_m_e": 0.76, "hole_frohlich_coupling": 7.17, "hole_polaron_binding_meV": null, "hole_polaron_mass_m_e": null, "mean_longitudinal_polar_phonon_meV": 99}, "ground_state": {"method": "r²SCAN", "program": "dft", "energy_above_hull_meV_per_atom": 4, "magnetic_order": "none"}, "notes_on_the_results": {"notes": ["ε∞ is 2.27 and ε₀ is 4.33, and 1/ε∞ − 1/ε₀, as a mean over directions, is 0.209. The longitudinal polar modes that screen most lie between 56 and 156 meV.", "Electrons, at Γ: the conductivity mass is 0.54, and α uses ⟨√m⟩² = 0.54. Summed over the polar modes, α is 1.85, and with a mean phonon of 99 meV the length √(ħ/2mω) is 8.5 Å. The polaron is bound by 188 meV, and its mass is 0.76.", "Holes, at a point near k = (0.5, 0.5, −0.33): the conductivity mass is 5.7, and α uses ⟨√m⟩² = 8.1, over 2 bands. Summed over the polar modes, α is 7.17, and with a mean phonon of 99 meV the length √(ħ/2mω) is 2.2 Å. The polaron is bound by 826 meV, and its mass is 330. With the band's anisotropy, the coupling is taken to add to the polaron's mass as α = 8.85 would in a round band. The bands' mixing, which is left out, would make the polaron heavier. By direction and band, the masses run from about 2.8 to 36 or more, so one mass stands for them only roughly. The polaron's binding and mass count as no value, since so strongly coupled a carrier may well trap itself and hop, which a large polaron's model doesn't describe."]}, "run_times": {"this_property": ["r²SCAN DFPT Γ-point phonons, permittivity and Born charges with their ground state (32 atoms, 24 k-points, further k-points of its own for the field's response): 1.8 min on 16 vCPUs (Intel Xeon).", "r²SCAN single point with band energies, 2 runs (32 atoms, 24 k-points): 19 s (bands at 105 k-points) and 34 s (bands at 197 k-points) on 16 vCPUs (Intel Xeon).", "r²SCAN single point with band energies (32 atoms, 24 k-points, bands at 1 k-point): 17 s on 4 vCPUs (Intel Xeon).", "Together these used 44 vCPU-minutes."]}}